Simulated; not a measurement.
{"formula": "Fr2KGdAt6", "space_group": "Fm-3m", "property": "refractive index and optical absorption", "method": {"name": "r²SCAN+rVV10 by independent particles, moved to HSE06's gap, without excitons, local fields, phonons or spin–orbit coupling", "program": "dft", "known_error": "We have no test on magnets, and in our tests on 54 other crystals with direct gaps over 1.2 eV, it missed the refractive index measured below the gap by 3% on average."}, "notes": ["In a magnet one shift for all transitions is crude, and those within an ion's own shell, which colour many such crystals, are missing. If p, d or f levels of At form a band edge, spin–orbit coupling mixes them, which can brighten a weak or forbidden transition, though not one that parity forbids. r²SCAN+rVV10 misplaces the f levels of Gd, so the transitions from or to them are unreliable.", "Spin–orbit coupling, which is left out, narrows the band gap by an estimated 0.69 eV, and may move the onsets by as much. A solar cell's efficiency could be far from this one.", "The onsets rest on HSE06's gap, which is too narrow in such halides, and leave out excitons, which lower a real edge and so take back part of that error. In our tests on five, that gap lay from 1.5 eV under the measured edge of absorption to 0.3 above it.", "The remaining notes are on the crystal's structure and ground state.", "Nearly all the compounds of At and Fr from which the hull is built are copies of like elements' compounds, so a missing competing phase is likelier than usual.", "Spin–orbit coupling, left out unless a result names it, is strong in At. In our r²SCAN tests it raised four astatides' formation energies by 0.2 eV per At atom, lowered KAtF₄'s by as much, and narrowed the astatides' gaps by up to 0.9 eV.", "The gap in r²SCAN+rVV10 is typically 20 to 30% too narrow, by our tests.", "With spin–orbit coupling a gap in r²SCAN+rVV10 is usually too narrow, so it needn't be nearer the real one than the gap without.", "r²SCAN+rVV10 can choose the wrong magnetic order, or give one to a crystal that really has none."], "caution": "The crystal's structure or ground state is in some doubt; see the notes after the results.", "values": {"refractive_index_at_long_wavelengths": 1.9, "electronic_permittivity": 3.6, "refractive_index_at_589_nm": 1.96, "abbe_number": 20, "onset_of_direct_absorption_at_1_per_μm_eV": 3.61, "onset_above_band_gap_eV": 0.07, "onset_of_direct_absorption_at_10_per_μm_eV": 4.55, "direct_absorption_at_589_nm_per_μm": 0, "efficiency_of_an_ideal_solar_cell_0.5_μm_thick_by_direct_absorption_percent": 0.8}, "structure": {"cell": {"a": 12.882}, "sites": [["Fr", "8c", 0.25, 0.25, 0.25], ["K", "4a", 0, 0, 0], ["Gd", "4b", 0.5, 0.5, 0.5], ["At", "24e", 0.259, 0, 0]], "relaxed_in": "r²SCAN+rVV10", "starting_structure": "a guess, made by putting other elements into another crystal's structure, with its cell estimated from like compounds, by learned potentials and a fit to DFT's volumes"}, "ground_state": {"method": "r²SCAN+rVV10", "program": "dft", "energy_above_hull_meV_per_atom": 45, "magnetic_order": "ferromagnetic", "kind_of_order_is_decided_in_this_method": false}, "notes_on_the_results": {"notes": ["Every transition is moved up by 1.13 eV, which makes the least direct gap 3.54 eV, as in HSE06. That is also its band gap.", "The transition across r²SCAN+rVV10's least direct gap, at Γ, is forbidden or nearly so: its Kane energy 2|p|²/m is under 0.01 eV. The first transition at that point whose mean Kane energy is 1 eV or more lies 0.90 eV higher.", "Up to 11 eV, the mean ε₂, smoothed by 0.1 eV, has peaks of 0.29 at 3.9 eV, 3.5 at 5.6 eV and 5.5 at 7.6 eV.", "The remaining notes are on the crystal's structure and ground state.", "The magnetic order is undecided, since the lowest states are too close to rank with confidence. The spins lie 9.1 Å or more apart and hardly couple, so they would be paramagnetic at all but the lowest temperatures."]}, "run_times": {"this_property": ["HSE06 single point (10 atoms, 2×2×2 k-mesh, spin-polarised): 19 s on 32 vCPUs (Intel Xeon).", "r²SCAN+rVV10 single point with independent-particle optics, 2 runs (10 atoms, 4×4×4 k-mesh, spin-polarised): 3.8 min (1 k-point for the optics, 38 empty bands) and 22 min (98 empty bands, k·p interpolation between the k-points) on 4 vCPUs (Intel Xeon).", "Together these used 1.9 vCPU-hours."]}}